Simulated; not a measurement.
{"reaction": "PdI → Pd + I", "what": "Loss of I from palladium monoiodide as a radical, in the gas", "about": "Each species is calculated as one uncharged molecule in vacuum, in its lowest form found, whatever its form in a real solid, liquid or vapour. Molecules are chosen to fill series, and some have never been made.", "series": ["Loss of I from MI as a radical, in the gas", "Loss of X from PdX as a radical, in the gas"], "method": {"program": "The DFT code, in Gaussian basis sets, with all electrons and scalar relativity (X2C).", "structures": "Shapes, conformers and spins were searched with the learned potential OrbMol-v2. The lowest few of each spin were then relaxed in PBE0-D3(BJ), which also gave the harmonic vibrations. That used x2c-TZVPPall on C and H, and the energies' basis on other atoms.", "energies": "Single points on those structures, each with a search for lower electronic states, in x2c-TZVPPall (quadruple zeta from K on) with added diffuse functions, and with no counterpoise correction. Open shells are unrestricted, and so is a singlet where that lowers it. Each species has the spin that is lowest in ωB97M-V, which is the main method. ωB97M(2) is a double hybrid. Its second-order term can fail badly for a partly filled d shell, above all in the first row.", "CCSD(T)": "On restricted Hartree–Fock orbitals, in x2c-TZVPPall, plus MP2's change on going to x2c-QZVPPall with added diffuse functions. Hf to Hg instead have cc-pwCVTZ-PP and cc-pwCVQZ-PP, with core potentials. The valence is correlated, with any shells just under it, and the rest is frozen. It isn't extrapolated to a complete basis.", "thermal_terms": "An ideal gas at 1 bar, of rigid rotors with PBE0-D3(BJ)'s unscaled harmonic vibrations. The entropy of modes under about 100 cm⁻¹ is damped by Grimme's formula. Only one conformer counts, so entropies and free energies of floppy molecules are rough. All the methods share these terms, and the spin–orbit shift.", "charges_and_bond_orders": "Intrinsic charges and spin populations come from the DFT code's own form of intrinsic atomic orbitals, and bond orders are Wiberg–Mayer indices in similar orbitals.", "spin_orbit_coupling": "Its shift is that of self-consistent two-component PBE0, in a triple-zeta basis with spin–orbit core potentials on heavy atoms. A light degenerate radical has its first-order lowering instead, and a free F, Cl or Br atom has its hydride's shift plus that lowering (an atom's from the DFT code's built-in PBE atom)."}, "check_against_measurements": "This reaction counts as unchecked, as the check had too few cases like it. On 30 measured transition metals' bond enthalpies (nearly all to F, Cl or methyl, and none of them to Zr or Hf), ωB97M-V is off by a mean of 18 kJ/mol (4.8%), and passes the marks that were set beforehand.", "check_of_the_search": "Of 139 random reactions that were searched again, with 2.5 times the effort and other random starts, 0 of 263 species and 2 of 32 saddles came out over 4 kJ/mol lower. The largest fall in a barrier was 41 kJ/mol (13%). The reaction enthalpies moved by a mean of 0.1 kJ/mol (0.04%). That leaves out 1 whose repeat hadn't ended.", "products_less_reactants": {"enthalpy_at_298_K_kJ_per_mol": {"ωB97M-V": 172.5, "PBE0-D3(BJ)": 203.5, "r²SCAN-D4": 224.9, "ωB97M(2)": 190.1, "CCSD(T)": 191.1}, "agreement": "The 5 values agree on its sign. They span 52 kJ/mol, or 30% of ωB97M-V's.", "its_parts_kJ_per_mol": {"ωB97M-V electronic energy": 197.4, "spin–orbit shift": -26.0, "PBE0-D3(BJ) zero-point energy": -1.3, "heating to 298 K": 2.3}, "PBE0-D3(BJ)_entropy_at_298_K_J_per_mol_K": 79, "ωB97M-V_Gibbs_energy_at_1_bar_kJ_per_mol": {"298 K": 149, "500 K": 133, "700 K": 116}, "D3(BJ)_dispersion's_part_of_PBE0's_value_kJ_per_mol": 4.8}, "the_broken_bond_in_PBE0-D3(BJ)": {"ligand": "I", "distances_Å": {"Pd–I": 2.519}, "bond_order": 0.88, "relaxed_force_constant_N_per_m": 156, "ligand's_intrinsic_charge_e": -0.39, "ligand's_Bader_charge_e": -0.32, "electronic_energy_to_part_the_unrelaxed_fragments_kJ_per_mol": 229, "their_relaxation_afterwards_kJ_per_mol": {"the rest": 0, "the ligand": 0}}, "ceilings_on_the_rate": {"method": "A rough ceiling, as no path was searched: the equilibrium constant, times the rate at which the two products would rejoin if every collision of hard spheres 5 Å across did so, and at most kT/h. A barrier to rejoining, a change of spin or the need to line up makes the real rate lower, perhaps by powers of ten. It's the forward rate alone, in the high-pressure limit, so a small molecule at a reactor's pressure can be far slower, and a surface far faster. The rates aren't checked against measurements, and an error of 10 kJ/mol changes one 8-fold at 300 °C. The methods share their entropies, whose error can be tenfold too, and isn't in the spread.", "200 °C": {"log10_of_the_rate_per_s": {"ωB97M-V": -5.2, "PBE0-D3(BJ)": -8.6, "r²SCAN-D4": -11.0, "ωB97M(2)": -7.2, "CCSD(T)": -7.3}, "spread_across_methods_in_powers_of_ten": 5.8, "in_ωB97M-V": {"set_by": "the products' parting", "ΔH_kJ_per_mol": 173, "log10_of_the_prefactor_of_exp(−ΔH/RT)_per_s": 13.9}}, "300 °C": {"log10_of_the_rate_per_s": {"ωB97M-V": -1.9, "PBE0-D3(BJ)": -4.7, "r²SCAN-D4": -6.7, "ωB97M(2)": -3.5, "CCSD(T)": -3.6}, "spread_across_methods_in_powers_of_ten": 4.8, "in_ωB97M-V": {"set_by": "the products' parting", "ΔH_kJ_per_mol": 174, "log10_of_the_prefactor_of_exp(−ΔH/RT)_per_s": 13.9}}, "400 °C": {"log10_of_the_rate_per_s": {"ωB97M-V": 0.4, "PBE0-D3(BJ)": -2.0, "r²SCAN-D4": -3.7, "ωB97M(2)": -1.0, "CCSD(T)": -1.0}, "spread_across_methods_in_powers_of_ten": 4.1, "in_ωB97M-V": {"set_by": "the products' parting", "ΔH_kJ_per_mol": 174, "log10_of_the_prefactor_of_exp(−ΔH/RT)_per_s": 13.9}}}, "species": [{"species": "PdI", "name": "palladium monoiodide", "formula": "IPd", "spin": "doublet", "⟨S²⟩_in_ωB97M-V": 0.752, "spins_tried": ["doublet", "quartet"], "starts_relaxed": {"by the learned potential": 14, "by DFT, until clearly higher": 2}, "in_PBE0-D3(BJ)": {"bonds_to_the_centre": [{"ligand": "I", "count": 1, "distances_Å": {"Pd–I": 2.519}, "bond_order": 0.88, "relaxed_force_constant_N_per_m": 156, "ligand's_intrinsic_charge_e": -0.39}], "centre's_charge_e": {"intrinsic": 0.39, "Bader": 0.32}, "centre's_intrinsic_spin_population": 0.82, "dipole_moment_D": 4.33, "highest_filled_level_eV": -6.69, "orbital_gap_eV": 2.45, "zero_point_energy_kJ_per_mol": 1.3, "entropy_at_298_K_J_per_mol_K": 269, "strongest_harmonic_infrared_bands_[cm⁻¹,km/mol]": [[214, 5]], "atoms_Å": "Pd 0.000 0.000 0.000; I -2.105 0.573 1.260"}}, {"species": "Pd", "name": "palladium atom", "formula": "Pd", "spin": "singlet", "spins_tried": ["singlet", "triplet"], "in_PBE0-D3(BJ)": {"dipole_moment_D": 0.0, "highest_filled_level_eV": -5.4, "orbital_gap_eV": 3.21, "zero_point_energy_kJ_per_mol": 0.0, "entropy_at_298_K_J_per_mol_K": 167, "atoms_Å": "Pd 0.000 0.000 0.000"}}, {"species": "I", "name": "iodine atom", "formula": "I", "smiles": "[I]", "spin": "doublet", "⟨S²⟩_in_ωB97M-V": 0.753}], "run_times": ["search over shapes, conformers and spins, with the learned potential OrbMol-v2 (2 atoms): 11 s on 4 vCPUs (AMD EPYC).", "PBE0-D3(BJ) relaxations and vibrations, in the DFT code, 3 runs (1 to 2 atoms): 6 to 304 s each on 4 vCPUs (AMD EPYC).", "single points in four functionals, with PBE0's charges and bond orders, in the DFT code, 3 runs (1 to 2 atoms): 7 to 156 s each on 4 vCPUs (AMD EPYC).", "PBE0 single points without and with spin–orbit coupling, in the DFT code, 3 runs (1 to 2 atoms): 4 to 33 s each on 4 vCPUs (AMD EPYC).", "CCSD(T) in a triple-zeta basis, and MP2 in a quadruple-zeta one, in the DFT code (2 atoms): 128 s on 8 vCPUs (AMD EPYC).", "CCSD(T) in a triple-zeta basis, and MP2 in a quadruple-zeta one, in the DFT code, 2 runs (1 atoms): 5 to 9 s each on 4 vCPUs (AMD EPYC).", "PBE0-D3(BJ) single points of the two unrelaxed fragments, in the DFT code (1 atoms): 11 s on 4 vCPUs (AMD EPYC)."]}